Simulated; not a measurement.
{"formula": "Sc5Pt4Si6", "space_group": "Immm", "property": "relaxed structure and formation energy", "method": {"name": "r²SCAN", "program": "dft", "known_error": "On alloys and other crystals with few anions or none in our tests, it missed measured formation enthalpies by 0.05 eV per atom and volumes by 1.5% on average. Its competing phases and elements may have used any of our builds. Put on one zero, their energies agreed within 0.13 meV per atom in nine of ten, but about one magnetic run in fifty ended in another state."}, "notes": ["A learned potential took the relaxation's first steps, and DFT finished it. No distortion of lower symmetry was looked for, except any that an order of spins or orbitals brings, so the crystal may be unstable against one.", "The values with spin–orbit coupling rest on a further run, with no atom moved. All the others leave it out.", "The hull is built from a list of measured and predicted phases of these elements, in the same method. Most of those were relaxed by a learned potential and then loosely by DFT, which in a few left the potential's cell as it was.", "In our tests the cohesive energies of 22 transition metals missed by 0.4 eV per atom on average, and a compound carries its elements' errors in proportion.", "The states at the Fermi level are averaged over about 0.1 eV.", "A label such as Sc1 counts that element's sites, in the structure's order.", "The formation energy is relative to hcp Sc (ferromagnetic in r²SCAN, unlike the real metal; the moments lower that metal by about 40 meV per Sc atom), fcc Pt and diamond Si.", "Our list of phases has no other structure of this formula, so none was compared."], "structure": {"cell": {"a": 4.001, "b": 9.363, "c": 13.259}, "sites": [["Sc", "2a", 0, 0, 0], ["Sc", "4h", 0, 0.1723, 0.5], ["Sc", "4i", 0, 0, 0.2748], ["Pt", "8l", 0, 0.2658, 0.1656], ["Si", "4j", 0.5, 0, 0.4118], ["Si", "8l", 0, 0.3748, 0.3506]], "relaxed_in": "r²SCAN", "before_relaxation": {"source": "a calculated one, made by putting other elements into a structure from the Materials Project or the Crystallography Open Database and relaxing it with the learned potential PET-OMat", "space_group": "Immm", "cell": {"a": 3.992, "b": 9.51, "c": 13.199}, "sites": [["Sc", "2a", 0, 0, 0], ["Sc", "4h", 0, 0.171, 0.5], ["Sc", "4i", 0, 0, 0.272], ["Pt", "8l", 0, 0.2687, 0.168], ["Si", "4j", 0.5, 0, 0.4112], ["Si", "8l", 0, 0.3755, 0.354]]}}, "values": {"formation_energy_eV_per_atom": -1.156, "energy_above_hull_meV_per_atom": 0, "cohesive_energy_eV_per_atom": 5.88, "band_gap_eV": 0.0, "states_at_fermi_level_per_eV_per_atom": 0.27, "unenhanced_sommerfeld_coefficient_mJ_per_K2_per_mol_of_atoms": 0.64, "density_g_per_cm3": 7.85, "volume_Å3_per_atom": 16.56, "magnetic_order": "none", "formation_energy_with_spin_orbit_eV_per_atom": -1.146, "band_gap_with_spin_orbit_eV": 0.0, "states_at_fermi_level_with_spin_orbit_per_eV_per_atom": 0.27, "dimensions_of_bonding": 3, "is_polar": false, "nearest_neighbours_Å": {"Si–Si": 2.34, "Pt–Si": 2.4, "Sc–Si": 2.7}, "neighbours": {"Sc1": "8 Si at 3.05 Å, 4 Pt at 3.32 Å and 6 Sc (2 at 3.64 and 4 at 3.66 Å)", "Sc2": "6 Si (2 at 2.74 and 4 at 2.82 Å), 4 Pt at 3.03 Å and 5 Sc (1 at 3.23, 2 at 3.39 and 2 at 3.66 Å)", "Sc3": "6 Si (2 at 2.70 and 4 at 2.85 Å), 6 Pt (2 at 2.88 and 4 at 3.07 Å) and 3 Sc (2 at 3.39 and 1 at 3.64 Å)", "Pt": "4 Si (2 at 2.40, 1 at 2.42 and 1 at 2.66 Å), 6 Sc at 2.88 to 3.32 Å and 2 Pt at 3.02 Å", "Si1": "1 Si at 2.34 Å, 2 Pt at 2.42 Å and 6 Sc (2 at 2.70 and 4 at 2.82 Å)", "Si2": "1 Si at 2.34 Å, 3 Pt (2 at 2.40 and 1 at 2.66 Å) and 5 Sc (1 at 2.74, 2 at 2.85 and 2 at 3.05 Å)"}, "lowest_mixture_of_other_formulas": [{"formula": "ScPtSi", "space_group": "Pnma", "share_of_atoms": 0.7, "formation_energy_eV_per_atom": -1.272, "structure_is_from": "the Materials Project"}, {"formula": "Sc3PtSi3", "space_group": "Pnma", "share_of_atoms": 0.233, "formation_energy_eV_per_atom": -1.056, "structure_is_from": "the Materials Project"}, {"formula": "Si", "share_of_atoms": 0.067}], "energy_above_that_mixture_meV_per_atom": -19}, "notes_on_the_results": {"notes": ["The relaxed crystal is itself among the listed phases, one built by analogy with a form of Sc₅Pd₄Si₆.", "No lower state came from starting with parallel spins."]}, "run_times": {"relaxation_and_ground_state": ["The learned potential PET-MAD, first guess at the structure, which DFT may not use (15 atoms): 8 s on 4 vCPUs (Intel Xeon).", "r²SCAN single point, 2 runs (15 atoms): 13 s (135 k-points, light settings) and 15 s (40 k-points, spin-polarised) on 4 vCPUs (AMD EPYC).", "r²SCAN single point, 3 runs (15 atoms): from 9 s to 10 s (both of those: 135 k-points, spin-polarised, light settings) on 16 vCPUs (AMD EPYC), summing to 28 s.", "r²SCAN relaxation (15 atoms, 160 k-points, 6 steps): 15 s on 16 vCPUs (AMD EPYC).", "r²SCAN single point with band energies (15 atoms, 216 k-points, bands at 160 k-points): 16 s on 16 vCPUs (AMD EPYC).", "r²SCAN single point with density of states (15 atoms, 81 k-points, 648-point k-mesh for the density of states): 13 s on 16 vCPUs (AMD EPYC).", "r²SCAN+SOC single point with density of states (15 atoms, 81 k-points, 648-point k-mesh for the density of states): 34 s on 16 vCPUs (AMD EPYC).", "Together these used 31 vCPU-minutes."]}}